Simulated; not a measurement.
{"material": "Fm-3m Co₂MnSi(111) on I4/mmm WSi₂(110)", "family": "joints between two conductors", "design": {"substrate": "WSi2", "film": "Co2MnSi", "fit": 1}, "method": "One abrupt interface between two stoichiometric slabs in vacuum, at 0 K, with the film strained to the substrate. Indices are on the axes of each space group's standard setting. Each crystal was relaxed beforehand in r²SCAN+rVV10 in VASP. The learned potential PET-MAD ranked its faces and endings, and with D3 chose the arrangement, and but for magnetic metals and some other magnets set the film's thinning and inner displacements and each slab's far face, which DFT holds as they are. r²SCAN+rVV10 in our DFT code (PAW, 480 eV, dipole correction) relaxed up to 6 Å on each side of the interface, and the same atoms of each slab alone, for up to three pairs of endings. The values are those of the pair with the highest work of separation less the cost of its two cuts, which is the potential's less what the bare slabs gain in DFT.", "check_against_measurements": {"summary": "The works were compared with published values for 30 pairs. The 6 pairs of solid elements, whose values rest on estimated surface energies, were 0.27 J/m² off (root mean square), but the 24 of a metal on a carbide, nitride or boride, mostly measured as liquid drops and then raised by 28% (the median by which the solid metals' calculated surface energies exceed their liquids' measured surface tensions), were 1.3 J/m² too high on average, and their differences hardly beat predicting none (1.15 against 1.26 J/m²). The work functions of 41 faces, nearly all of elements, were 0.31 eV off, and 0.11 eV too low on average. Works between other compounds, and the distance, are unchecked. About a fifth of the library was added after this comparison: most of its magnets, ordered alloys and semimetals, every crystal of over 24 atoms, and those with Pr, Nd or a noble gas.", "properties": {"work of separation": {"bar": "missed, with an error in a change of 1.18 J/m², against a bar of 0.45 and 1.44 for predicting no change", "least_change_taken_as_resolved": "1.45 J/m²"}, "contact potential": {"bar": "missed, with an error in a change of 0.41 eV, against a bar of 0.30 and 0.82 for predicting no change", "least_change_taken_as_resolved": "0.45 eV"}}}, "warnings": ["Nothing tests how far the two crystals would react in time, or whether this interface could be grown. Other faces, endings or oxygen contents can give very different values."], "substrate": {"formula": "WSi2", "space_group": "I4/mmm", "lattice_lengths_A": [3.204, 3.204, 7.795], "face": "(110)", "cells_in_the_ending": 1, "outer_planes_before_relaxing": "WSi₂, WSi₂ at 2.3 Å", "on_the_relaxed_bare_face": "each element's outermost atom lies at a depth of 0.0 Å for Si and 0.1 Å for W", "bare_work_function_eV": 4.3}, "film": {"formula": "Co2MnSi", "space_group": "Fm-3m", "lattice_lengths_A": [5.573, 5.573, 5.573], "face": "(111)", "cells_in_the_ending": 1, "outer_planes_before_relaxing": "Co, Mn at 0.8 Å, Co at 1.6 Å, Si at 2.4 Å", "on_the_relaxed_bare_face": "each element's outermost atom lies at a depth of 0.0 Å for Co, 0.8 Å for Mn and 2.3 Å for Si", "note": "The lattice lengths are the unstrained crystal's, and the bare levels the strained film's.", "bare_work_function_eV": 3.87}, "fit": "4 cells of Co₂MnSi(111) on 3 of WSi₂(110), with [1-10] along [001], in 53.0 Å² and 118 atoms; the film is strained by −0.4% and −1.1% in the plane and +0.8% along its normal", "values": {"work_of_separation_J_per_m2": 4.7, "shortest_distance_across_A": 2.2, "contact_potential_eV": -0.43}, "standard_errors": {}, "definitions": {"work_of_separation_J_per_m2": "The energy to part the interface into two relaxed slabs, with the film still strained.", "shortest_distance_across_A": "The shortest distance between an atom of the substrate and one of the film.", "contact_potential_eV": "The film's work function less the substrate's, on the bare faces that join."}, "search": ["the learned potential PET-MAD, with D3's dispersion, relaxed 30 placings of 3 pairs of endings, and has a work of separation of 4.56 J/m² for this one", "WSi₂ ends, before relaxing and in one cell of its face, in WSi₂, WSi₂ at 2.3 Å", "Co₂MnSi ends, before relaxing and in one cell of its face, in Co, Mn at 0.8 Å, Co at 1.6 Å, Si at 2.4 Å", "the potential has no spin, and was given Ni in place of Co", "in the search, ferromagnetic Co₂MnSi kept its bulk's structure throughout"], "other_endings": ["in the same DFT with Co₂MnSi ending in Mn, Co at 0.8 Å, Si at 1.6 Å, Co at 2.4 Å, which ranks 0.96 J/m² behind: contact potential −0.21 eV and work of separation 3.64 J/m², with a bare work function of 4.10 eV for Co₂MnSi and Mn–Si nearest across (its joined cell's furthest atom, of W, moved 0.32 Å)"], "bonding": "shortest distance across 2.20 Å (Co–Si, the film's atom first); contacts within 1.17 times their covalent radii and 0.7 Å of both atoms' shortest: Co–Si 11.3 per nm² at 2.20–2.25 Å, Co–W 15.1 per nm² at 2.25–3.04 Å, Mn–W 7.6 per nm² at 2.59–3.20 Å, Mn–Si 11.3 per nm² at 2.67–2.73 Å", "structure": {"cell_A": [[-6.739, 3.917, 0.0], [-0.045, -7.834, 0.0], [0.0, 0.0, 38.4]], "symbols": "W Si Si W Si Si W Si Si W Si Si W Si Si W Si Si W Si Si W Si Si W Si Si W Si Si W Si Si W Si Si W Si Si W Si Si W Si Si W Si Si W Si Si W Si Si Si Co Mn Co Si Co Mn Co Si Co Mn Co Si Co Mn Co Si Co Mn Co Si Co Mn Co Si Co Mn Co Si Co Mn Co Si Co Mn Co Si Co Mn Co Si Co Mn Co Si Co Mn Co Si Co Mn Co Si Co Mn Co Si Co Mn Co Si Co Mn Co", "substrate_atoms": 54, "positions_from_the_learned_potential_A": [[-1.14, -1.96, 6.74], [-3.41, -0.64, 6.58], [-5.6, 0.64, 6.58], [-4.51, 0.0, 8.93], [-6.75, 1.31, 8.86], [-2.26, -1.3, 8.86], [-1.14, -1.96, 11.14], [-3.39, -0.65, 11.14], [-5.62, 0.65, 11.14], [-4.51, 0.0, 13.39], [-0.02, -2.62, 13.4], [-2.26, -1.31, 13.4], [-1.15, -1.98, 15.63], [-3.4, -0.66, 15.7], [-5.63, 0.64, 15.7], [-2.29, -3.94, 18.01], [-6.73, 1.43, 18.01], [-2.16, -1.23, 18.01], [-3.41, -5.88, 6.74], [-5.69, -4.55, 6.58], [-1.14, -7.19, 6.58], [-6.78, -3.91, 8.93], [-2.29, -6.53, 8.86], [-4.54, -5.22, 8.86], [-3.37, 1.96, 11.14], [-5.62, 3.27, 11.14], [-1.11, 0.65, 11.14], [-0.0, -0.0, 13.36], [-2.26, 1.32, 13.36], [-4.47, 2.6, 13.36], [-3.41, -5.88, 15.63], [-5.58, 3.24, 15.52], [-1.16, 0.67, 15.52], [-4.5, 0.01, 17.97], [-2.2, 1.26, 17.89], [-4.55, 2.63, 17.89], [-5.64, -1.96, 6.74], [-1.18, -4.55, 6.58], [-3.37, -3.27, 6.58], [-2.28, -3.91, 8.93], [-4.52, -2.61, 8.86], [-6.77, -1.3, 8.86], [-5.65, -1.96, 11.14], [-1.16, -4.57, 11.14], [-3.39, -3.27, 11.14], [-2.28, -3.92, 13.39], [-4.52, -2.61, 13.4], [-6.77, -1.3, 13.4], [-5.63, -1.94, 15.61], [-1.16, -4.55, 15.74], [-3.38, -3.27, 15.73], [-6.78, -3.92, 17.53], [-4.59, -2.69, 17.94], [-0.06, -5.33, 17.95], [-3.4, -1.99, 31.82], [-5.66, -1.99, 31.01], [-4.54, -3.94, 30.2], [-3.4, -1.99, 29.39], [-5.66, -1.99, 28.58], [-4.54, -3.94, 27.77], [-3.4, -1.99, 26.96], [-5.66, -1.99, 26.14], [-4.54, -3.94, 25.33], [-3.4, -1.99, 24.52], [-5.66, -1.99, 23.71], [-4.54, -3.94, 22.9], [-3.4, -1.99, 22.09], [-5.66, -1.99, 21.28], [-4.54, -3.94, 20.47], [-3.4, -1.99, 19.66], [-0.03, -3.94, 31.82], [-2.29, -3.94, 31.01], [-1.17, -5.9, 30.2], [-0.03, -3.94, 29.39], [-2.29, -3.94, 28.58], [-1.17, -5.9, 27.77], [-0.03, -3.94, 26.96], [-2.29, -3.94, 26.14], [-1.17, -5.9, 25.33], [-0.03, -3.94, 24.52], [-2.29, -3.94, 23.71], [-1.17, -5.9, 22.9], [-0.03, -3.94, 22.09], [-2.29, -3.94, 21.28], [-1.17, -5.9, 20.47], [-0.03, -3.94, 19.66], [-3.38, 1.93, 31.82], [-5.64, 1.93, 31.01], [-4.52, -0.03, 30.2], [-3.38, 1.93, 29.39], [-5.64, 1.93, 28.58], [-4.52, -0.03, 27.77], [-3.38, 1.93, 26.96], [-5.64, 1.93, 26.14], [-4.52, -0.03, 25.33], [-3.38, 1.93, 24.52], [-5.64, 1.93, 23.71], [-4.52, -0.03, 22.9], [-3.38, 1.93, 22.09], [-5.64, 1.93, 21.28], [-4.52, -0.03, 20.47], [-3.38, 1.93, 19.66], [-0.01, -0.03, 31.82], [-2.27, -0.03, 31.01], [-1.15, -1.99, 30.2], [-0.01, -0.03, 29.39], [-2.27, -0.03, 28.58], [-1.15, -1.99, 27.77], [-0.01, -0.03, 26.96], [-2.27, -0.03, 26.14], [-1.15, -1.99, 25.33], [-0.01, -0.03, 24.52], [-2.27, -0.03, 23.71], [-1.15, -1.99, 22.9], [-0.01, -0.03, 22.09], [-2.27, -0.03, 21.28], [-1.15, -1.99, 20.47], [-0.01, -0.03, 19.66]], "relaxed_positions_A": [[-1.14, -1.96, 6.74], [-3.41, -0.64, 6.58], [-5.6, 0.64, 6.58], [-4.51, 0.0, 8.93], [-6.75, 1.31, 8.86], [-2.26, -1.3, 8.86], [-1.14, -1.96, 11.14], [-3.39, -0.65, 11.14], [-5.62, 0.65, 11.14], [-4.51, 0.0, 13.4], [-0.02, -2.61, 13.41], [-2.26, -1.31, 13.41], [-1.15, -1.98, 15.67], [-3.39, -0.66, 15.71], [-5.64, 0.64, 15.71], [-2.3, -3.95, 18.09], [-6.71, 1.42, 18.0], [-2.19, -1.21, 18.0], [-3.41, -5.88, 6.74], [-5.69, -4.55, 6.58], [-1.14, -7.19, 6.58], [-6.78, -3.91, 8.93], [-2.29, -6.53, 8.86], [-4.54, -5.22, 8.86], [-3.37, 1.96, 11.14], [-5.62, 3.27, 11.14], [-1.11, 0.65, 11.14], [-0.0, -0.0, 13.39], [-2.26, 1.31, 13.39], [-4.48, 2.6, 13.39], [-3.41, -5.87, 15.65], [-5.59, 3.25, 15.59], [-1.14, 0.67, 15.59], [-4.49, 0.03, 17.9], [-2.22, 1.27, 17.93], [-4.54, 2.61, 17.93], [-5.64, -1.96, 6.74], [-1.18, -4.55, 6.58], [-3.37, -3.27, 6.58], [-2.28, -3.91, 8.93], [-4.52, -2.61, 8.86], [-6.77, -1.3, 8.86], [-5.65, -1.96, 11.14], [-1.16, -4.57, 11.14], [-3.39, -3.27, 11.14], [-2.28, -3.92, 13.4], [-4.52, -2.61, 13.41], [-6.76, -1.3, 13.41], [-5.64, -1.95, 15.65], [-1.17, -4.56, 15.76], [-3.38, -3.27, 15.76], [-6.78, -3.91, 17.69], [-4.6, -2.67, 17.98], [-0.04, -5.31, 17.98], [-3.4, -1.97, 31.75], [-5.65, -1.97, 30.94], [-4.54, -3.93, 30.12], [-3.4, -1.97, 29.31], [-5.65, -1.97, 28.5], [-4.54, -3.93, 27.69], [-3.4, -1.97, 26.88], [-5.65, -1.97, 26.07], [-4.54, -3.93, 25.26], [-3.4, -1.97, 24.45], [-5.66, -1.97, 23.65], [-4.53, -3.93, 22.81], [-3.4, -1.97, 22.02], [-5.66, -1.98, 21.26], [-4.54, -3.93, 20.33], [-3.43, -1.92, 19.68], [-0.03, -3.93, 31.75], [-2.28, -3.93, 30.94], [-1.17, -5.89, 30.12], [-0.03, -3.93, 29.31], [-2.28, -3.93, 28.5], [-1.17, -5.89, 27.69], [-0.03, -3.93, 26.88], [-2.28, -3.93, 26.07], [-1.17, -5.89, 25.26], [-0.03, -3.93, 24.45], [-2.29, -3.93, 23.62], [-1.18, -5.88, 22.82], [-0.03, -3.93, 22.02], [-2.29, -3.93, 21.13], [-1.17, -5.89, 20.33], [0.03, -3.93, 19.68], [-3.38, 1.95, 31.75], [-5.63, 1.95, 30.94], [-4.51, -0.01, 30.12], [-3.38, 1.95, 29.31], [-5.63, 1.95, 28.5], [-4.51, -0.01, 27.69], [-3.38, 1.95, 26.88], [-5.63, 1.95, 26.07], [-4.51, -0.01, 25.26], [-3.37, 1.95, 24.45], [-5.63, 1.95, 23.65], [-4.52, -0.02, 22.88], [-3.38, 1.94, 22.04], [-5.64, 1.95, 21.27], [-4.52, -0.01, 20.5], [-3.41, 1.89, 19.73], [-0.01, -0.01, 31.75], [-2.26, -0.01, 30.94], [-1.14, -1.97, 30.12], [-0.01, -0.01, 29.31], [-2.26, -0.01, 28.5], [-1.14, -1.97, 27.69], [-0.01, -0.01, 26.88], [-2.26, -0.01, 26.07], [-1.14, -1.97, 25.26], [-0.01, -0.01, 24.48], [-2.26, -0.01, 23.65], [-1.16, -1.99, 22.82], [-0.01, -0.01, 22.17], [-2.25, -0.02, 21.27], [-1.16, -1.99, 20.35], [-0.03, -0.05, 19.94]], "largest_force_eV_per_A": 0.078}, "run_times": ["structure search with the learned potential PET-MAD and D3 (118 atoms): 208 s on 16 vCPUs (AMD EPYC).", "r²SCAN+rVV10 relaxation of a slab in our DFT code, 6 runs (54 to 118 atoms): 68 to 3,623 s each on 16 vCPUs (AMD EPYC).", "r²SCAN+rVV10 single point of a slab in our DFT code, 2 runs (118 atoms): 531 to 1,066 s each on 60 vCPUs (Intel Xeon).", "r²SCAN+rVV10 single point of a slab in our DFT code, 3 runs (54 to 64 atoms): 55 to 784 s each on 16 vCPUs (AMD EPYC)."]}